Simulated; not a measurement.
{"formula": "Sr5Al5Sn", "space_group": "P-6m2", "property": "relaxed structure and formation energy", "method": {"name": "r²SCAN", "program": "dft", "known_error": "On alloys and other crystals with few anions or none in our tests, it missed measured formation enthalpies by 0.05 eV per atom and volumes by 1.5% on average. Its competing phases and elements may have used any of our builds. Put on one zero, their energies agreed within 0.13 meV per atom in nine of ten, but about one magnetic run in fifty ended in another state."}, "notes": ["A learned potential took the relaxation's first steps, and DFT finished it. No distortion of lower symmetry was looked for, except any that an order of spins or orbitals brings, so the crystal may be unstable against one.", "The values with spin–orbit coupling rest on a further run, with no atom moved. All the others leave it out.", "The hull is built from a list of measured and predicted phases of these elements, in the same method. Most of those were relaxed by a learned potential and then loosely by DFT, which in a few left the potential's cell as it was.", "The states at the Fermi level are averaged over about 0.1 eV.", "A label such as Sr1 counts that element's sites, in the structure's order.", "The formation energy is relative to fcc Sr (ferromagnetic in r²SCAN, unlike the real metal; the moments lower that metal by about 8 meV per Sr atom), fcc Al and grey Sn.", "Our list of phases has no other structure of this formula, so none was compared.", "r²SCAN puts grey tin, the reference for Sn, about 0.1 eV per atom too far below white tin, the metal (against the real difference in Mehl et al., arXiv:2010.07168). So a metal's formation energy can be about 0.1 eV too high for each Sn atom, as our fit to measured intermetallics also finds, with a wide scatter. That changes its energy above the hull only where elemental Sn is a competing phase."], "structure": {"cell": {"a": 5.82, "c": 10.836}, "sites": [["Sr", "1a", 0, 0, 0], ["Sr", "2h", "1/3", "2/3", 0.3265], ["Sr", "2i", "2/3", "1/3", 0.1946], ["Al", "2g", 0, 0, 0.3087], ["Al", "3k", 0.8274, 0.1726, 0.5], ["Sn", "1c", "1/3", "2/3", 0]], "relaxed_in": "r²SCAN", "before_relaxation": {"source": "a calculated one, made by putting other elements into a structure from the Materials Project or the Crystallography Open Database and relaxing it with the learned potential PET-OMat", "space_group": "P-6m2", "cell": {"a": 5.884, "c": 10.719}, "sites": [["Sr", "1a", 0, 0, 0], ["Sr", "2h", "1/3", "2/3", 0.3292], ["Sr", "2i", "2/3", "1/3", 0.1992], ["Al", "2g", 0, 0, 0.3101], ["Al", "3k", 0.8257, 0.1743, 0.5], ["Sn", "1c", "1/3", "2/3", 0]]}}, "values": {"formation_energy_eV_per_atom": -0.418, "energy_above_hull_meV_per_atom": 2, "cohesive_energy_eV_per_atom": 3.16, "band_gap_eV": 0.0, "states_at_fermi_level_per_eV_per_atom": 0.35, "unenhanced_sommerfeld_coefficient_mJ_per_K2_per_mol_of_atoms": 0.81, "density_g_per_cm3": 3.61, "volume_Å3_per_atom": 28.9, "magnetic_order": "none", "formation_energy_with_spin_orbit_eV_per_atom": -0.419, "band_gap_with_spin_orbit_eV": 0.0, "states_at_fermi_level_with_spin_orbit_per_eV_per_atom": 0.35, "dimensions_of_bonding": 3, "is_polar": false, "nearest_neighbours_Å": {"Al–Al": 2.71, "Sr–Al": 3.34, "Sr–Sn": 3.36}, "neighbours": {"Sr1": "2 Al at 3.34 Å, 3 Sn at 3.36 Å and 6 Sr at 3.97 Å", "Sr2": "9 Al (3 at 3.37 and 6 at 3.47 Å), 1 Sn at 3.54 Å and 4 Sr (3 at 3.65 and 1 at 3.76 Å)", "Sr3": "6 Al (3 at 3.58 and 3 at 3.69 Å), 7 Sr (3 at 3.65, 3 at 3.97 and 1 at 4.22 Å) and 3 Sn at 3.97 Å", "Al1": "3 Al at 2.71 Å and 7 Sr (1 at 3.34, 3 at 3.37 and 3 at 3.58 Å)", "Al2": "6 Al (2 at 2.71, 2 at 2.81 and 2 at 3.01 Å) and 6 Sr (4 at 3.47 and 2 at 3.69 Å) [icosahedron]", "Sn": "11 Sr (3 at 3.36, 2 at 3.54 and 6 at 3.97 Å)"}, "lowest_mixture_of_other_formulas": [{"formula": "Sr7Al10", "space_group": "R-3m", "share_of_atoms": 0.386, "formation_energy_eV_per_atom": -0.29, "structure_is_by_analogy": true}, {"formula": "SrAl2", "space_group": "Imma", "share_of_atoms": 0.341, "formation_energy_eV_per_atom": -0.3, "structure_is_from": "the Materials Project"}, {"formula": "Sr2Sn", "space_group": "Pnma", "share_of_atoms": 0.273, "formation_energy_eV_per_atom": -0.753, "structure_is_from": "the Materials Project"}], "energy_above_that_mixture_meV_per_atom": 2}, "notes_on_the_results": {"notes": ["The relaxed crystal is itself among the listed phases, one built by analogy with a form of Ba₅Al₅Sn.", "No moments survive from a start with parallel spins."]}, "run_times": {"relaxation_and_ground_state": ["The learned potential PET-MAD, first guess at the structure, which DFT may not use (11 atoms): 13 s on 4 vCPUs (AMD EPYC).", "r²SCAN single point, 4 runs (11 atoms): from 11 s (144 k-points, light settings) to 25 s (144 k-points, spin-polarised, light settings) on 4 vCPUs, summing to 81 s.", "r²SCAN relaxation (11 atoms, 196 k-points, 4 steps): 10 s on 16 vCPUs (AMD EPYC).", "r²SCAN single point with band energies (11 atoms, 196 k-points, bands at 84 k-points): 12 s on 16 vCPUs (AMD EPYC).", "r²SCAN single point with density of states (11 atoms, 75 k-points, 600-point k-mesh for the density of states): 22 s on 4 vCPUs (AMD EPYC).", "r²SCAN+SOC single point with density of states (11 atoms, 75 k-points, 600-point k-mesh for the density of states): 23 s on 16 vCPUs (AMD EPYC).", "Together these used 20 vCPU-minutes."]}}